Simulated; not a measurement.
{"formula": "Ba2BiSb2", "space_group": "Immm", "property": "electron–phonon coupling and superconductivity", "method": {"name": "Harmonic phonons and their coupling to the electrons by linear response in PBEsol, with spin–orbit coupling, and then the isotropic Eliashberg equations, with an assumed μ* of 0.13, the conventional value (arXiv:cond-mat/9604124), which we take at the phonons' root mean square energy", "program": "dft", "known_error": "In our tests on 11 heavy superconductors it gave 0.4 to 3.4 times the measured transition temperatures, and typically 0.8 times."}, "notes": ["The mesh of phonons stands for a supercell 12 Å wide. The electrons' smearing of 0.4 eV, with which the phonons were calculated, can hide a weak charge-density wave. For the sums over the Fermi surface, the phonons and their coupling were interpolated onto a much denser mesh.", "Our own script gets the gap at 0 K, which is Δ and not 2Δ, from the isotropic transition by Mitrović's fit, the coherence length from that gap, and the penetration depth from λ and the plasma energy, as means over directions for a crystal without defects.", "It's in PBEsol since we don't run r²SCAN's linear response with spin–orbit coupling."], "caution": "Some of these results are doubtful; see the notes after them.", "values": {"electron_phonon_coupling_lambda": 0.83, "lambda_by_the_element_that_moves": {"Ba": 0.27, "Bi": 0.24, "Sb": 0.31}, "three_lowest_branches_share_of_lambda_percent": 38, "most_strongly_coupled_share_of_the_zone_that_gives_half_of_lambda_percent": 39, "superconducting_temperature_K": 3.2, "superconducting_temperature_at_other_mu_star_K": {"0.10": 4.1, "0.16": 2.5}, "superconducting_temperature_anisotropic_K": 3.5, "superconducting_temperature_by_mcmillans_formula_K": 3.4, "superconducting_temperature_by_allen_and_dynes_formula_K": 3.5, "superconducting_gap_meV": 0.51, "gap_spread_percent": 53, "london_penetration_depth_nm": 80, "coherence_length_nm": 140, "sommerfeld_coefficient_with_phonon_enhancement_mJ_per_K2_per_mol_of_formula_units": 8.8, "states_of_both_spins_at_fermi_level_per_eV_per_atom": 0.41, "plasma_energy_eV": 3.3, "root_mean_square_fermi_speed_1e6_m_per_s": 0.61, "coupling_weighted_logarithmic_mean_phonon_energy_meV": 7.2, "coupling_weighted_root_mean_square_phonon_energy_meV": 8.4, "lambda_times_mean_square_phonon_energy_meV2": 58, "phonon_energy_below_which_half_of_lambda_lies_meV": 7.2, "highest_phonon_energy_meV": 16}, "structure": {"cell": {"a": 4.771, "b": 7.622, "c": 10.057}, "sites": [["Ba", "4i", 0, 0, 0.2796], ["Bi", "2b", 0, 0.5, 0.5], ["Sb", "4g", 0, 0.2982, 0]], "relaxed_in": "r²SCAN+rVV10", "starting_structure": "a measured one from the Crystallography Open Database"}, "ground_state": {"method": "r²SCAN+rVV10", "program": "dft", "energy_above_hull_meV_per_atom": 0, "magnetic_order": "none"}, "notes_on_the_results": {"notes": ["A separate calculation in r²SCAN, without spin–orbit coupling, found an imaginary harmonic phonon, of 6.7i meV. So the crystal may distort, or its softest phonons may depend much on the method or the meshes, and these values may be well off.", "The values aren't for the structure given, but for the one to which it relaxes again in PBEsol without dispersion forces or spin–orbit coupling, where its volume is 3.0% smaller.", "The anisotropic transition temperature is from equations that let the gap vary over the Fermi surface, and follow the density of states away from the Fermi level. At a quarter of that temperature, the middle 90% of the states at the Fermi level have gaps of 0.38 to 0.66 meV, a spread of 53% of their mean.", "With an eighth of the points on the mesh for the Fermi surface, λ comes out within 1%, and the transition within 0.1 K. The full mesh's density of states is within 3% of the converged one. The phonons' own mesh wasn't refined. At q = (0, 0.5, 0.5) and q = (0.5, 0.5, 0) in the reciprocal axes of the cell that is given, where a distortion would double the primitive cell, the phonons are merely interpolated, so an instability there could be missed."]}, "run_times": {"this_property": ["PBEsol single point (5 atoms, 45 k-points): 5 s on 4 vCPUs (AMD EPYC).", "PBEsol relaxation (5 atoms, 256 k-points, 6 steps): 29 s on 4 vCPUs (AMD EPYC).", "PBEsol relaxation (5 atoms, 576 k-points, 4 steps): 9 s on 16 vCPUs (AMD EPYC).", "PBEsol+SOC DFPT electron–phonon coupling with its ground state, Boltzmann resistivity and Eliashberg equations (5 atoms, 432 k-points, 16-point q-mesh, 8,192-point fine k- and q-mesh): 2.1 h on 60 vCPUs (Intel Xeon).", "Together these used 126 vCPU-hours."]}}